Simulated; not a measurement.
{"material": "amorphous SiO₂/largely crystalline HfO₂ with an oxide layer of 75% Al and 25% W", "family": "dipole layers between amorphous silica and largely crystalline hafnia", "design": {"dopant": "W", "codopant": "Al", "share": 75}, "added_cations_1e14_per_cm2": {"Al": 5.44, "W": 1.81}, "method": "Learned potentials made this structure. NEP89 quenched the two films, and PET-MAD relaxed them, and then, with every mass set to 25 u, melted the middle of the stack at 5000 K, held it at 3200 K for 4.5 ps, cooled it to 1400 K in 9 ps and then to 100 K, and relaxed it. r²SCAN at 500 eV (PAW, Γ point, dipole correction) then relaxed it for up to 12 steps, towards 0.12 eV/Å. Atoms tagged 0 stayed where the potentials put them, and those tagged 2 moved as one body. The undoped stacks' and crystalline oxides' values were calculated beforehand in the DFT code, with the same PAW files. A threshold shift is the vacuum step of a blank, which is the same stack with a layer of HfO₂, less this stack's.", "check_against_measurements": "This method missed its check: for six elements, differences between mean shifts were 0.32 V off, where 0.25 was allowed and predicting no change gives 0.44. That supports a large change's direction, and not its size. The other quantities are unchecked. Measured with Al alone, in other stacks: +40 mV for each 10¹⁴/cm² (Suarez-Segovia et al., IEEE Electron Device Letters), and +0.12 V for 0.56 nm of its oxide (Zheng et al., IEEE Transactions on Electron Devices, 2022). No measured shift was compared for W.", "limits": "There is no silicon channel, gate metal or fixed charge, and the layer was put at the interface by hand. The potentials have no explicit long-range electrostatics. PET-MAD's energies favour large dipoles more than r²SCAN's do, so it probably exaggerates differences between layers. The slab's free faces can set its gap. The melt's height is fixed by an assumed volume for each oxide, which the added thickness mostly repeats.", "note": "This is one small glass. Its step scatters from glass to glass by 0.6 to 1.2 V, depending on the layer, so only the mean of many is a prediction. A state's shares are as the DFT code divides it among the atoms, and another division would give other shares.", "zero_of_the_shifts": "The blank only adds HfO₂ to HfO₂, which should shift nothing, yet its vacuum step lies 0.26 ± 0.05 V from that of the stack with no layer, for an unknown cause. So the zero of these shifts is unsure by about that much, and those from the blank were mostly more negative than the measured ones.", "threshold_shift_of_all_cells_V": {"mean": 0.065, "standard_error": 0.077, "cells": 125, "mean_from_the_stack_with_no_layer": 0.329}, "r2SCAN": {"vacuum_step_hafnia_less_silica_eV": -0.16, "slab_gap_eV": 3.139, "highest_filled_state_shares": {"O": 0.95, "Si": 0.0, "Hf": 0.04, "Al": 0.01, "W": 0.0}, "lowest_empty_state_shares": {"O": 0.38, "Si": 0.0, "Hf": 0.07, "Al": 0.01, "W": 0.54}, "threshold_shift_V": -1.178, "largest_force_left_eV_per_angstrom": 0.102, "dopants": {"Al": {"effective_coordination_number": 4.21, "oxygen_bond_angstrom": 1.781, "share_of_its_oxygens_on_Si": 0.46, "share_of_its_oxygens_on_Hf": 0.46}, "W": {"effective_coordination_number": 5.31, "oxygen_bond_angstrom": 1.874, "share_of_its_oxygens_on_Si": 0.0, "share_of_its_oxygens_on_Hf": 0.64}}, "Si_O_Si_bridges": 41, "oxygens_on_one_Si": 13, "O_O_bonds": 0}, "structure_from_the_learned_potentials": {"cell_angstrom": [10.5, 10.5, 30.0], "elements": "O Si O O O O Si O O O Si O O O Si O O Si O Si O Si O O O Si O Si Si O Si Si O O O O Si O O O O O Si O O O O O Si Si Si Si O O O O O O O O Si O O Si Si Si O O Si O Si O Hf O O O Hf Hf Hf O O O Hf Hf O O O Hf Hf O O Hf O O O O Hf O O Hf Hf Hf O O O O O O Hf O Hf O O O O O Hf O Hf Hf O Hf O Hf O O O O O O Hf O Hf O O O O O Hf Hf O O O O O O O Al O W O Al Al W O Al O O O O O O O Al O O Al", "tags": "10101111011001011011101010001011110111000010000100101010010000010110110022222221112212211212111112211222112221112121212121212121221122121211121111111111111111111111111", "positions_angstrom": [[5.589, 1.392, 15.805], [9.276, 6.598, 9.187], [1.265, 10.26, 10.532], [2.996, 5.014, 5.47], [7.434, 2.242, 11.673], [9.565, 8.427, 12.214], [1.26, 7.352, 15.201], [0.116, 0.253, 12.827], [1.563, 6.036, 7.201], [8.932, 6.213, 10.672], [0.152, 0.698, 11.305], [9.256, 2.443, 7.754], [2.486, 1.594, 9.194], [9.185, 9.604, 14.654], [8.118, 1.306, 7.643], [9.2, 0.614, 10.633], [3.508, 5.056, 12.556], [5.619, 5.34, 8.741], [3.759, 0.486, 11.508], [2.794, 0.172, 10.304], [5.648, 1.01, 13.147], [3.418, 9.474, 7.724], [4.055, 4.544, 15.249], [8.483, 7.932, 8.668], [3.728, 10.005, 14.689], [4.455, 5.193, 6.173], [5.246, 6.572, 5.81], [1.819, 4.564, 6.537], [5.228, 10.331, 12.053], [4.248, 5.209, 7.83], [1.53, 2.136, 16.144], [1.665, 2.935, 10.054], [2.007, 8.32, 16.238], [9.429, 6.035, 13.184], [0.328, 7.123, 9.133], [7.187, 7.32, 12.136], [10.131, 9.321, 13.421], [2.866, 3.895, 10.388], [0.644, 3.569, 9.041], [4.739, 2.2, 7.887], [10.146, 8.079, 6.759], [4.772, 8.794, 7.148], [8.731, 6.979, 12.094], [6.522, 4.073, 8.222], [7.016, 1.912, 6.609], [3.622, 9.763, 9.326], [6.17, 6.789, 8.268], [6.47, 10.41, 10.978], [5.922, 2.996, 7.131], [5.887, 7.631, 6.895], [7.6, 1.012, 10.627], [8.675, 8.676, 7.243], [1.377, 0.75, 15.358], [8.685, 10.321, 7.292], [0.888, 2.171, 11.221], [0.257, 4.085, 6.434], [2.465, 3.141, 7.058], [6.434, 3.598, 13.835], [2.119, 8.528, 7.577], [7.323, 1.287, 9.058], [10.026, 3.853, 7.888], [3.101, 0.407, 6.991], [5.366, 3.873, 5.871], [4.173, 4.361, 11.269], [0.922, 7.451, 7.64], [6.16, 2.529, 12.697], [4.981, 3.051, 11.684], [9.201, 5.213, 8.288], [3.628, 5.61, 14.081], [5.13, 5.254, 10.283], [3.167, 1.871, 7.739], [7.318, 8.254, 6.405], [9.704, 2.432, 23.001], [8.349, 9.436, 24.461], [3.098, 5.932, 24.471], [8.348, 5.931, 24.462], [9.716, 5.93, 22.994], [7.047, 4.179, 24.1], [9.716, 9.433, 22.992], [9.429, 5.863, 20.832], [6.891, 2.478, 20.742], [6.181, 0.711, 18.825], [1.802, 7.681, 24.101], [7.053, 7.682, 24.092], [0.01, 4.452, 18.331], [8.29, 0.696, 22.511], [5.899, 2.434, 24.529], [3.216, 4.196, 20.361], [7.768, 7.79, 20.362], [3.04, 4.174, 22.52], [6.419, 9.182, 14.517], [1.794, 0.684, 24.108], [1.88, 2.666, 20.101], [4.304, 5.945, 20.84], [5.914, 3.551, 16.894], [8.648, 1.794, 16.133], [7.461, 0.536, 20.518], [0.646, 2.432, 24.53], [5.569, 4.179, 22.716], [6.292, 5.125, 15.274], [0.138, 6.157, 19.333], [4.464, 5.932, 22.998], [0.32, 4.179, 22.718], [5.908, 5.937, 24.521], [3.722, 9.501, 20.708], [9.644, 2.892, 20.916], [3.053, 7.684, 22.516], [5.568, 0.686, 22.716], [4.452, 2.433, 23.007], [4.189, 2.373, 20.865], [6.944, 1.908, 17.328], [1.809, 5.737, 20.336], [5.91, 9.43, 24.522], [8.354, 3.087, 18.423], [5.579, 7.683, 22.704], [6.726, 9.36, 21.187], [7.047, 0.685, 24.1], [6.982, 5.728, 19.923], [4.464, 9.434, 23.0], [9.655, 3.548, 16.645], [3.09, 2.435, 24.489], [2.894, 7.614, 20.32], [8.291, 4.173, 22.512], [7.986, 3.998, 20.383], [0.657, 5.935, 24.525], [0.474, 1.97, 17.407], [3.098, 9.435, 24.472], [8.389, 4.76, 15.736], [0.32, 0.686, 22.717], [3.039, 0.696, 22.522], [5.29, 6.209, 18.71], [4.967, 9.391, 17.08], [1.795, 4.179, 24.107], [8.34, 2.434, 24.48], [9.316, 0.745, 19.554], [0.331, 7.682, 22.708], [3.952, 4.429, 18.502], [8.304, 7.684, 22.507], [0.12, 2.228, 19.33], [2.937, 0.818, 20.497], [9.547, 9.159, 20.931], [0.656, 9.429, 24.524], [1.168, 0.234, 19.575], [6.201, 7.979, 19.01], [4.985, 6.492, 14.067], [5.714, 6.124, 16.864], [0.754, 3.393, 15.446], [4.133, 3.717, 16.848], [8.052, 9.463, 19.074], [5.323, 10.155, 15.508], [2.994, 2.422, 16.726], [6.141, 7.741, 13.442], [6.466, 9.502, 18.143], [10.114, 9.444, 19.118], [1.083, 8.155, 19.455], [2.097, 9.724, 15.202], [4.998, 8.839, 12.494], [9.332, 7.6, 18.801], [7.305, 10.25, 16.719], [10.048, 9.862, 17.358], [10.383, 6.729, 15.701], [1.041, 8.649, 14.041], [7.322, 6.777, 14.694], [8.937, 0.003, 16.091], [2.234, 6.308, 14.458], [3.642, 7.293, 18.629], [8.962, 6.192, 14.827]]}, "structure_after_r2SCAN": {"cell_angstrom": [10.5, 10.5, 30.0], "elements": "O Si O O O O Si O O O Si O O O Si O O Si O Si O Si O O O Si O Si Si O Si Si O O O O Si O O O O O Si O O O O O Si Si Si Si O O O O O O O O Si O O Si Si Si O O Si O Si O Hf O O O Hf Hf Hf O O O Hf Hf O O O Hf Hf O O Hf O O O O Hf O O Hf Hf Hf O O O O O O Hf O Hf O O O O O Hf O Hf Hf O Hf O Hf O O O O O O Hf O Hf O O O O O Hf Hf O O O O O O O Al O W O Al Al W O Al O O O O O O O Al O O Al", "tags": "10101111011001011011101010001011110111000010000100101010010000010110110022222221112212211212111112211222112221112121212121212121221122121211121111111111111111111111111", "positions_angstrom": [[5.612, 1.288, 15.901], [9.276, 6.598, 9.187], [1.269, 10.246, 10.553], [2.996, 5.014, 5.47], [7.437, 2.238, 11.696], [9.513, 8.369, 12.388], [1.231, 7.299, 15.245], [0.103, 0.213, 12.862], [1.563, 6.036, 7.201], [8.929, 6.265, 10.683], [0.139, 0.662, 11.34], [9.256, 2.443, 7.754], [2.486, 1.594, 9.194], [9.196, 9.659, 14.792], [8.118, 1.306, 7.643], [9.188, 0.582, 10.657], [3.568, 5.027, 12.627], [5.619, 5.34, 8.741], [3.768, 0.452, 11.532], [2.801, 0.155, 10.327], [5.656, 1.015, 13.174], [3.418, 9.474, 7.724], [4.005, 4.526, 15.374], [8.483, 7.932, 8.668], [3.699, 9.951, 14.843], [4.455, 5.193, 6.173], [5.246, 6.572, 5.81], [1.819, 4.564, 6.537], [5.246, 10.323, 12.107], [4.248, 5.209, 7.83], [1.478, 2.098, 16.359], [1.65, 2.93, 10.075], [1.969, 8.222, 16.329], [9.366, 5.899, 13.194], [0.328, 7.123, 9.133], [7.146, 7.24, 12.221], [10.104, 9.318, 13.544], [2.844, 3.886, 10.448], [0.644, 3.569, 9.041], [4.739, 2.2, 7.887], [10.146, 8.079, 6.759], [4.772, 8.794, 7.148], [8.696, 6.923, 12.162], [6.522, 4.073, 8.222], [7.016, 1.912, 6.609], [3.622, 9.763, 9.326], [6.17, 6.789, 8.268], [6.462, 10.407, 10.995], [5.922, 2.996, 7.131], [5.887, 7.631, 6.895], [7.592, 1.01, 10.642], [8.675, 8.676, 7.243], [1.347, 0.689, 15.6], [8.685, 10.321, 7.292], [0.862, 2.143, 11.218], [0.257, 4.085, 6.434], [2.465, 3.141, 7.058], [6.385, 3.594, 13.884], [2.119, 8.528, 7.577], [7.323, 1.287, 9.058], [10.026, 3.853, 7.888], [3.101, 0.407, 6.991], [5.366, 3.873, 5.871], [4.179, 4.352, 11.304], [0.922, 7.451, 7.64], [6.159, 2.53, 12.728], [5.001, 3.04, 11.676], [9.201, 5.213, 8.288], [3.62, 5.572, 14.17], [5.105, 5.247, 10.278], [3.167, 1.871, 7.739], [7.318, 8.254, 6.405], [9.539, 2.408, 23.243], [8.184, 9.412, 24.703], [2.933, 5.907, 24.713], [8.184, 5.907, 24.705], [9.552, 5.906, 23.236], [6.882, 4.155, 24.342], [9.551, 9.409, 23.234], [9.285, 5.829, 21.071], [6.747, 2.438, 20.947], [6.108, 0.665, 18.992], [1.637, 7.657, 24.343], [6.889, 7.658, 24.334], [-0.105, 4.456, 18.525], [8.125, 0.672, 22.753], [5.734, 2.41, 24.771], [3.106, 4.164, 20.58], [7.638, 7.744, 20.593], [2.875, 4.15, 22.762], [6.403, 9.092, 14.672], [1.629, 0.66, 24.35], [1.752, 2.656, 20.316], [4.175, 5.917, 21.066], [5.844, 3.459, 17.012], [8.609, 1.726, 16.361], [7.346, 0.496, 20.742], [0.481, 2.408, 24.772], [5.404, 4.155, 22.958], [6.254, 5.075, 15.421], [0.015, 6.118, 19.59], [4.299, 5.908, 23.24], [0.156, 4.155, 22.96], [5.744, 5.913, 24.763], [3.568, 9.478, 20.954], [9.504, 2.848, 21.146], [2.888, 7.66, 22.759], [5.403, 0.662, 22.958], [4.287, 2.409, 23.25], [4.046, 2.345, 21.113], [6.886, 1.846, 17.51], [1.694, 5.698, 20.562], [5.745, 9.406, 24.764], [8.258, 3.057, 18.618], [5.414, 7.659, 22.946], [6.583, 9.324, 21.384], [6.882, 0.66, 24.342], [6.832, 5.682, 20.171], [4.299, 9.409, 23.242], [9.589, 3.513, 16.855], [2.925, 2.411, 24.731], [2.784, 7.577, 20.548], [8.126, 4.149, 22.754], [7.846, 3.951, 20.624], [0.492, 5.911, 24.767], [0.445, 1.956, 17.641], [2.933, 9.411, 24.714], [8.35, 4.664, 15.824], [0.155, 0.662, 22.959], [2.874, 0.671, 22.764], [5.192, 6.173, 18.906], [4.909, 9.317, 17.245], [1.631, 4.155, 24.349], [8.176, 2.41, 24.722], [9.169, 0.718, 19.728], [0.166, 7.658, 22.95], [3.887, 4.382, 18.703], [8.139, 7.66, 22.749], [-0.01, 2.195, 19.558], [2.794, 0.797, 20.745], [9.402, 9.159, 21.169], [0.491, 9.405, 24.766], [1.014, 0.218, 19.852], [6.116, 7.925, 19.19], [4.958, 6.478, 14.205], [5.667, 6.012, 17.054], [0.68, 3.334, 15.647], [4.083, 3.721, 17.017], [7.94, 9.413, 19.301], [5.302, 10.057, 15.668], [2.952, 2.419, 16.89], [6.132, 7.694, 13.55], [6.385, 9.452, 18.338], [9.986, 9.402, 19.361], [0.965, 8.125, 19.709], [2.07, 9.674, 15.368], [5.035, 8.84, 12.577], [9.214, 7.554, 19.043], [7.253, 10.156, 16.905], [9.961, 9.798, 17.588], [10.344, 6.665, 15.686], [1.021, 8.648, 14.145], [7.313, 6.691, 14.78], [8.886, -0.06, 16.29], [2.208, 6.277, 14.469], [3.548, 7.269, 18.857], [8.936, 6.05, 14.854]]}, "run_times": ["melt and quench of 2 cells with the learned potential PET-MAD, 64 runs (167 atoms): 2,477 to 5,431 s each on 4 vCPUs (AMD EPYC, Intel Xeon).", "r²SCAN relaxation, 128 runs (167 atoms): 90 to 1,024 s each on 16 vCPUs (AMD EPYC, Intel Xeon).", "HSE06 single point, 4 runs (167 atoms): 403 to 511 s each on 16 vCPUs (AMD EPYC)."]}